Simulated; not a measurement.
{"formula": "TiO2", "space_group": "I4_1/amd", "property": "a dopant's or impurity's charge states, levels and formation energy", "of": {"defect": "interstitial K"}, "series": ["Guests between the atoms in TiO2 (I4_1/amd)", "K between the atoms in different crystals"], "results": {"r²SCAN": {"method": {"name": "r²SCAN supercell at one k-point, searched from several starting structures in PBEsol, corrected for its size, and set against HSE06's band edges, with the energies of the states that are stable or nearly so from a larger supercell of 144 atoms", "program": "VASP 6.6.1 for the supercells and the alignment of the band edges, and our DFT code for the host's permittivities, gap in HSE06 and competing phases, with our own scripts for the search, the relaxations and the size correction", "known_error": "As it's run here, against 10 measured levels of interstitials (all in Si or Ge), this method was 0.08 eV off on average, or 7% of the gap (18% at worst), where guessing mid-gap is 27% off. Any that it didn't find in the gap (2) count as at its edge. That passed our mark. The tests of the method as it's run here weren't blind: the calculation, and our rules for which values count, were refined after results on those cases had been seen, though nothing was fitted to them. Formation energies were checked only for 8 interstitial 3d metals in Si, and were 0.43 eV (16%) from measured ones on average, and mostly too low.", "formation_energies": "They are VASP's, all lowered by 0.07 eV, which is our DFT code's difference from it on single points at a charge of +1, each with its own elements. That is because VASP's PAW files here are lighter."}, "values": {"host_band_gap_in_HSE06_eV": 3.63, "stable_charges": [1, 0], "transition_levels": [{"charges": "+1/0", "rests_on": "a hydrogen-like model with r²SCAN's band mass", "above_valence_band_eV": 3.63, "below_conduction_band_eV": 0.0, "kind": "shallow donor"}], "formation_energy_with_fermi_level_at_valence_band_top_eV": {"+1": 1.09, "0": 4.72}, "formation_energy_with_fermi_level_in_mid_gap_eV": 2.91, "growth_for_these_energies": {"favours_the_defect": "most", "chemical_potentials_from_elements_at_0_K_eV": {"K": -1.66}, "in_equilibrium_with": ["solid K₂Ti₆O₁₃ from the Materials Project", "solid Ti₅O₉"]}}, "bader_charges": {"method": "Bader's partition of r²SCAN's density in our DFT code, on VASP's structures and spins, in units of e. They are usually much smaller than formal charges.", "by_the_cell's_charge": {"+1": {"guest": 0.73, "nearest_neighbours": [{"element": "Ti", "count": 2, "mean_charge": 2.33, "in_the_perfect_crystal": 2.37}, {"element": "O", "count": 5, "mean_charge": -1.21, "in_the_perfect_crystal": -1.19}]}}}, "second_code": {"method": "Our DFT code repeated the stable states in r²SCAN as single points on VASP's structures and spins, with its own PAW files and its own energies of the elements. It then searched each for a lower electronic state, with the spin free and the atoms held. The structures, the band edges, any change in a larger supercell and any hydrogen-like estimate are taken from the first calculation, so those aren't checked.", "formation_energy_from_the_elements_in_mid_gap": {"VASP_eV": 1.31, "dft_eV": 1.25, "difference_as_percent": -5.2}, "search_by_charge": {"+1": "It found no state more than 0.05 eV lower."}}}, "HSE06": {"method": {"name": "HSE06 supercell at one k-point, with the atoms relaxed from where r²SCAN left them after a search in PBEsol, and also from where the other hybrid did, and corrected for its size, with r²SCAN's changes of energy in a larger supercell of 144 atoms", "program": "Our DFT code, after the semilocal runs in VASP 6.6.1, with our own scripts for the search, the relaxations and the size correction", "known_error": "As it's run here, against 9 measured levels of interstitials (all in Si or Ge), this method was 0.13 eV off on average, or 12% of the gap (28% at worst), where guessing mid-gap is 26% off. Any that it didn't find in the gap (2) count as at its edge. That missed our pass mark, since it lacked over a fifth of the levels. It gave no value for 1 more. The tests of the method as it's run here weren't blind: the calculation, and our rules for which values count, were refined after results on those cases had been seen, though nothing was fitted to them."}, "values": {"host_band_gap_eV": 3.67, "stable_charges": [1, 0], "transition_levels": [{"charges": "+1/0", "rests_on": "a hydrogen-like model with r²SCAN's band mass", "above_valence_band_eV": 3.67, "below_conduction_band_eV": 0.0, "kind": "shallow donor"}]}}, "DD-RSH-CAM": {"method": {"name": "DD-RSH-CAM supercell at one k-point, with the atoms relaxed from where r²SCAN left them after a search in PBEsol, and corrected for its size, with r²SCAN's changes of energy in a larger supercell of 144 atoms", "program": "Our DFT code, after the semilocal runs in VASP 6.6.1, with our own scripts for the search, the relaxations and the size correction", "known_error": "As it's run here, against 9 measured levels of interstitials (all in Si or Ge), this method was 0.23 eV off on average, or 20% of the gap (54% at worst), and mostly too high, where guessing mid-gap is 26% off. Any that it didn't find in the gap (2) count as at its edge. That missed our pass mark, since it lacked over a fifth of the levels. It gave no value for 1 more. The tests of the method as it's run here weren't blind: the calculation, and our rules for which values count, were refined after results on those cases had been seen, though nothing was fitted to them."}, "values": {"host_band_gap_eV": 4.66, "stable_charges": [1, 0], "transition_levels": [{"charges": "+1/0", "above_valence_band_eV": 4.2, "below_conduction_band_eV": 0.46}], "capture_of_a_carrier": {"charge_before": 0, "captures": "hole", "zero_phonon_line_eV": 4.2, "relaxation_energy_eV": 1.02, "mean_phonon_energy_meV": 87, "huang_rhys_factor": 11.7, "classical_barrier_to_nonradiative_capture_eV": 2.48, "emission_peak_if_radiative_eV": 3.18, "emission_width_at_300_K_eV": 0.73}}}}, "agreement": "The functionals r²SCAN, HSE06 and DD-RSH-CAM agree that this defect can turn positive (a donor level), and that it is stable at a charge of +1 and 0. A level counts here however deep it is, and needn't dope the crystal. The one level that can be compared is (+1/0): r²SCAN, HSE06 and DD-RSH-CAM put it 100%, 100% and 90% of the way up their gaps, and differ by 10% of the gap. In r²SCAN and HSE06 it is taken as shallow, with a hydrogen-like model's depth. These results aren't independent: the hybrids start from r²SCAN's structures and spins, or from each other's, and try no other charge, and r²SCAN takes HSE06's band edges.", "formation_energy_from_the_elements_in_mid_gap": {"about": "The guest comes from its element at 0 K, and any atom that it replaces returns to its own, so no compound limits their chemical potentials. The Fermi level is in the middle of HSE06's gap, and each method has its own lowest charge there. The elements have r²SCAN's structures and magnetic orders in each method, but for weak moments and moves worth under 0.05 eV, and any change that r²SCAN found in a larger supercell is added in each. Unless it's noted otherwise, the r²SCAN and rev-vdW-DF2 values are VASP's, shifted by our DFT code's difference from it on single points in r²SCAN. The HSE06 value comes from the same code and supercells as its levels, with no dispersion forces. The rev-vdW-DF2 value comes from single points in VASP on r²SCAN's structures and spins, at each charge within 0.5 eV of the lowest in r²SCAN. HSE06's and rev-vdW-DF2's formation energies haven't been checked against measurements.", "r²SCAN": {"program": "VASP, shifted towards our DFT code", "charge": 1, "energy_eV": 1.25}, "HSE06": {"program": "our DFT code", "charge": 1, "energy_eV": 1.46, "by_charge_with_fermi_level_at_valence_band_top_eV": {"+1": -0.38}}, "rev-vdW-DF2": {"program": "VASP, shifted towards our DFT code", "charge": 1, "energy_eV": 1.12}, "agreement": {"on_the_sign": "they agree", "spread_eV": 0.34, "spread_as_percent_of_the_mean_size": 27}}, "explaining_quantities": {"about": "These are for the first supercell, and the charges that came out stable, except those whose energy is only an estimate. Each functional relaxes from the last one's structure, and stops once it's predicted to gain under 8 meV more (16 in r²SCAN, after its first step), so distances may be a few hundredths of an Å off its own minimum, or still the last one's. One k-point can split bonds that should be equal, by as much as 6% for a soft centre in a narrow gap, and so a splitting of that size doesn't show a real distortion. A guest's move off its site may be false too. Orbitals are Kohn–Sham ones at the supercell's one k-point, which misses the band edges, and count from that functional's own valence-band top with no correction for the cell's charge, so they aren't transition levels. The nearest atoms needn't all be bonded.", "host_band_edges_on_r²SCAN's_structure_with_the_mean_potentials_aligned": {"r²SCAN": {"valence_band_top_eV": 0.0, "conduction_band_bottom_eV": 2.51}, "HSE06": {"valence_band_top_eV": -0.63, "conduction_band_bottom_eV": 3.0}}, "host_static_permittivity_in_r²SCAN_principal_values": [27.2, 58.1, 58.1], "r²SCAN": {"moments_and_shares": "within VASP's atomic spheres", "by_charge": {"+1": {"nearest_atoms_Å": {"O": [2.28, 2.3, 2.31, 2.33, 2.33, 2.79, 2.85, 2.85], "Ti": [2.69, 2.7]}, "largest_move_of_a_host_atom_Å": 0.41, "the_cell's_moment_μB": 0, "highest_filled_orbital": {"eV": -0.07, "percent_on_the_guest": 3}, "lowest_empty_orbital": {"eV": 2.94, "percent_on_the_guest": 1}}}}, "HSE06": {"moments_and_shares": "Hirshfeld's and Voronoi's, in our DFT code", "by_charge": {"+1": {"nearest_atoms_Å": {"O": [2.28, 2.29, 2.29, 2.32, 2.33, 2.81], "Ti": [2.71, 2.71]}, "largest_move_of_a_host_atom_Å": 0.4, "the_cell's_moment_μB": 0, "highest_filled_orbital": {"eV": -0.05, "percent_on_the_guest": 3}, "lowest_empty_orbital": {"eV": 4.14, "percent_on_the_guest": 0}}}}, "DD-RSH-CAM": {"moments_and_shares": "Hirshfeld's and Voronoi's, in our DFT code", "by_charge": {"+1": {"nearest_atoms_Å": {"O": [2.27, 2.27, 2.28, 2.32, 2.33, 2.81], "Ti": [2.7, 2.7]}, "largest_move_of_a_host_atom_Å": 0.38, "the_cell's_moment_μB": 0, "highest_filled_orbital": {"eV": -0.01, "percent_on_the_guest": 3}, "lowest_empty_orbital": {"eV": 5.12, "percent_on_the_guest": 0}}, "0": {"nearest_atoms_Å": {"O": [2.28, 2.28, 2.29, 2.29, 2.35, 2.79, 2.82], "Ti": [2.71, 2.74, 2.77]}, "largest_move_of_a_host_atom_Å": 0.41, "the_cell's_moment_μB": 1, "moment_on_the_guest_μB": 0.02, "highest_filled_orbital": {"eV": 2.61, "percent_on_the_guest": 2}, "lowest_empty_orbital": {"eV": 5.16, "percent_on_the_guest": 0}}}}}, "structure": {"host": {"relaxed_in": "r²SCAN", "relaxed_by": "our DFT code", "origin_choice": 2, "cell": {"a": 3.778, "c": 9.58}, "sites": [["Ti", "4a", 0, 0.75, 0.125], ["O", "8e", 0, 0.25, 0.0823]], "starting_structure": "a measured one from the Crystallography Open Database"}, "defect_in_r²SCAN": {"supercell_vectors_Å": [[0.0, 0.0, 9.58], [-7.555, 7.555, 0.0], [-9.444, -1.889, 4.79]], "the_16_nearest_atoms_from_the_guest_by_charge_Å": {"+1": [["O", 0.02, 0.04, 2.28], ["O", -2.24, 0.02, -0.52], ["O", 2.27, 0.03, -0.44], ["O", 0.02, -2.0, -1.2], ["O", 0.01, 2.0, -1.19], ["Ti", -1.99, 0.01, 1.82], ["Ti", 2.03, 0.04, 1.79], ["O", -1.77, -1.79, 1.19], ["O", 1.8, 1.85, 1.2], ["O", 1.85, -1.79, 1.21], ["O", -1.84, 1.82, 1.21], ["Ti", -1.99, -1.91, -0.8], ["Ti", 2.0, 1.94, -0.79], ["Ti", 2.06, -1.88, -0.8], ["Ti", -2.04, 1.9, -0.81], ["O", 0.0, 0.02, -3.43]]}}}, "notes": {"on all the methods": ["Charges from +1 to −1 were calculated, in a supercell of 72 atoms whose images lie 9.6 Å apart. There, at one mean-value k-point, away from Γ, VASP relaxed twelve defect structures with PBEsol, and then, with r²SCAN, the best at each charge that the defect held. A relaxation stops, often at its first step in the second functional, once it is predicted to gain under 4 meV more in the first or 8 meV in the second (16 after its first step), and that gain is counted. One that runs out of steps may have up to 50 meV left. The size correction (after Kumagai and Oba) uses a static permittivity of 27 to 58 by axis. Of the structures in PBEsol, 4 began from random places, at a charge of +1. Where PBEsol left other forms near the best there, the lowest few were relaxed in r²SCAN too. That stage found no clearly lower state that is counted.", "Only its likeliest places and some random ones were calculated, so a lower one may have been missed.", "A guest that takes a host atom's site, and leaves that atom between the others, can count as this defect too, but the search often misses such forms. The values aren't compared with those of the two as separate defects, which may cost less.", "Only the nearest neighbours are listed, so longer bonds may be left out.", "Every value leaves out spin–orbit coupling, which in r²SCAN hardly changes the host's gap.", "The host was relaxed with its symmetry kept. On a coarser k-mesh that both codes took, VASP's gap with the supercell's PAW files differs from our DFT code's in HSE06 by −0.082 eV (−2.3%), and in DD-RSH-CAM by −0.095 eV (−2.1%). The conduction-band bottom is set by our DFT code's gap, so depths below it from VASP's cells would change by as much against VASP's own.", "DD-RSH-CAM's share of exact exchange comes from the electronic permittivity in r²SCAN, and wasn't made self-consistent. Fitted to the screening in the random-phase approximation on r²SCAN's bands, its inverse range is 1.39 Å⁻¹.", "The search can still miss a lower structure. In 91 settled defects of a random sample, twelve further random starting structures at each charge that they held lowered the least energy at some Fermi level by over 0.1 eV in 11, in r²SCAN's first supercell. The median of those falls was 0.4 eV (17% of the gap), and the largest 1.9 eV. Counting unstable charges too, 27 of 424 states fell by over 0.1 eV. This record's values include no such further random structures.", "To scale any error here, 0.1 eV is 2.8% of this crystal's gap in HSE06. The tests and other runs of ours that the methods' notes cite mostly used earlier builds of the programs."], "on r²SCAN": ["Aligned by the mean electrostatic potential, HSE06's valence-band top lies 0.63 eV below r²SCAN's, and its conduction-band bottom 0.49 eV above r²SCAN's, whose gap is 2.51 eV with the supercell's settings. Unless it is said below, a deep level stays put while those edges move, so its depth changes by that edge's shift.", "With r²SCAN, VASP also relaxed the states that are stable or nearly so in a larger supercell, of 144 atoms whose images lie 12.2 Å apart, and corrected them likewise. That changed their energies by −0.10 eV at +1. The results include those changes, while the structures are the first cell's. Any other charge takes the change of the nearest one that was repeated. Counting from the valence-band top, the first cell alone gave (+1/0) shallow, under 0.01 eV from the conduction-band bottom by a hydrogen-like model. A still larger cell might move the formation energy by up to as much again, either way.", "The level (+1/0) is shallow: no deeper state of its electron was found by a search that began in PBEsol, and a hydrogen-like model with a calculated band mass of 0.63 free-electron masses binds it by under 0.01 eV.", "At a charge of +1, it has 5 O at 2.28 to 2.33 Å and 2 Ti at 2.70 Å.", "From its element at 0 K, whatever else that would form, it costs 1.66 eV less.", "O₂ is taken as no richer than at 1000 K and 1 bar, and all else is at 0 K.", "In such a compound of Ti, HSE06's gap may be too wide as well as too narrow, and the levels' depths err with it. The edges' error also passes into the formation energies of charged states, and of those with a shallow or localised carrier.", "The chemical potentials rest on energies at 0 K in r²SCAN, by our DFT code, of the elements, the host and any competing phases, each relaxed within its symmetry and searched for lower magnetic states in small cells. Those phases were picked from lists of known and predicted crystals by earlier calculations and learned potentials' estimates, so one may have been missed. Unmeasured cells that seem to be only the host with a little of the guest weren't counted."], "on HSE06": ["Our DFT code then relaxed the perfect cell and three of the defect's structures in HSE06, on the same lattice. The perfect cell's atoms moved by up to 0.01 Å, which gained 0.06 eV, and the defect's structures were given the same moves beforehand. The valence-band top and the gap of 3.67 eV are HSE06's by our DFT code for the crystal's own cell, whose atoms were relaxed likewise, but on a k-mesh and with its symmetry kept. That widened the gap by 0.04 eV.", "At each structure's end our DFT code searched for a lower electronic state, with the net spin free. The atoms were held in that search, so it can miss a state that is lower only once they have moved. For the states that count it found none more than 0.03 eV lower.", "At a charge of 0 the defect was also relaxed from the structure and spin that it has in DD-RSH-CAM, which gave the state that counts, whose gain on relaxing is from there.", "With r²SCAN, VASP also relaxed the states that are stable or nearly so in a larger supercell, of 144 atoms whose images lie 12.2 Å apart, and corrected them likewise. That changed their energies by −0.10 eV at +1. HSE06 wasn't run in that cell, and its energies at those charges are given the same changes. Any other charge takes the change of the nearest one that was repeated.", "As the Fermi level rises through the gap, the defect's charge goes from +1 to 0. (+1/0) is shallow: no deeper state of its electron was found, and a hydrogen-like model with a calculated band mass of 0.63 free-electron masses binds it by under 0.01 eV. No negative state was found to be stable in the gap.", "Counting from the valence-band top, the study from r²SCAN's energies, in HSE06's gap of 3.63 eV on r²SCAN's structure, has (+1/0) shallow, under 0.01 eV from the conduction-band bottom by a hydrogen-like model.", "At a charge of +1, it has 5 O at 2.28 to 2.33 Å and 2 Ti at 2.71 Å.", "The defect's own relaxation in HSE06 gained 0.05 eV at +1 and 0.03 eV at 0.", "A shallow level's depth isn't the hybrid's own, since the model takes the mass and permittivity that the study in r²SCAN used. In such a compound of Ti, HSE06's gap may be too wide as well as too narrow, and the levels' depths err with it."], "on DD-RSH-CAM": ["Our DFT code then relaxed the perfect cell and two of the defect's structures in DD-RSH-CAM, on the same lattice. The perfect cell's atoms moved by up to 0.02 Å, which gained 0.19 eV, and the defect's structures were given the same moves beforehand. The valence-band top and the gap of 4.66 eV are DD-RSH-CAM's by our DFT code for the crystal's own cell, whose atoms were relaxed likewise, but on a k-mesh and with its symmetry kept. That widened the gap by 0.09 eV. DD-RSH-CAM's share of exact exchange falls from 100% at short range to 17% at long range, which is the inverse of the crystal's electronic permittivity, and is half way between at 0.3 Å. Where a band edge is made of d levels whose shell isn't full, DD-RSH-CAM's gap can be far too wide: by 1 to 3 eV in the monoxides from MnO to NiO (Liu et al., 2020, J. Phys.: Condens. Matter 32, 015502). In our tests it is 0.7 eV too wide in TiO₂, whose shell is empty, and in LiCoO₂, whose cobalt has no moment, it is 6.5 eV where HSE06 gives 4.2.", "At each structure's end our DFT code searched for a lower electronic state, with the net spin free. The atoms were held in that search, so it can miss a state that is lower only once they have moved. For the states that count it found none more than 0.03 eV lower.", "With r²SCAN, VASP also relaxed the states that are stable or nearly so in a larger supercell, of 144 atoms whose images lie 12.2 Å apart, and corrected them likewise. That changed their energies by −0.10 eV at +1. DD-RSH-CAM wasn't run in that cell, and its energies at those charges are given the same changes. Any other charge takes the change of the nearest one that was repeated.", "As the Fermi level rises through the gap, the defect's charge goes from +1 to 0. (+1/0) lies 4.20 eV above the valence-band top and 0.46 eV below the conduction-band bottom. No negative state was found to be stable in the gap.", "Counting from the valence-band top, the study from r²SCAN's energies, in HSE06's gap of 3.6 eV, has (+1/0) shallow, under 0.01 eV from the conduction-band bottom by a hydrogen-like model.", "At a charge of +1, it has 5 O at 2.27 to 2.33 Å and 2 Ti at 2.70 Å. At a charge of 0, with one unpaired electron and 82% of the atoms' spin on one Ti, it has 5 O at 2.28 to 2.35 Å and 3 Ti at 2.71 to 2.77 Å.", "The defect's own relaxation in DD-RSH-CAM gained 0.11 eV at +1 and 0.58 eV at 0.", "At a charge of 0 the defect can capture a hole from the valence-band top, which frees 4.20 eV. The atoms then move, by 2.0 amu^½ Å in mass-weighted distance, and give 1.02 eV to phonons, so the emission peaks at 3.18 eV. Of that relaxation, 0.30 eV is the correction for the cell's size, mostly for the ions' polarisation beyond it. The motion and its forces are only those within the cell. By the forces that set off that motion, the phonons' mean energy is 87 meV, and so the Huang–Rhys factor is 12. That makes the band 0.70 eV wide at half its height in the cold, and 0.73 eV at 300 K. The two states' parabolas cross 2.5 eV up, which is the classical barrier to capture without light. Any error in DD-RSH-CAM's gap passes into these energies. Stiff modes rule the phonons' mean energy, so the Huang–Rhys factor is a lower bound. This hybrid's light, as it's calculated here, wasn't checked against measurement."]}, "run_times": ["HSE06 single point, with a search for lower states, in our DFT code (72 atoms): 349 s on 8 vCPUs (AMD EPYC).", "HSE06 relaxation, with a search for lower states, in our DFT code (72 atoms): 170 s on 8 vCPUs (AMD EPYC).", "HSE06 band edges of the host in our DFT code (6 atoms): 8 s on 16 vCPUs (AMD EPYC).", "HSE06 relaxation of the host's own cell in our DFT code (6 atoms): 70 s on 8 vCPUs (Intel Xeon).", "HSE06 band edges of the host in our DFT code (6 atoms): 18 s on 8 vCPUs (AMD EPYC).", "HSE06 relaxation, with a search for lower states, in our DFT code, 3 runs (73 atoms): 15 to 28 s each on one H200.", "DD-RSH-CAM single point, with a search for lower states, in our DFT code (72 atoms): 396 s on 8 vCPUs (AMD EPYC).", "DD-RSH-CAM relaxation, with a search for lower states, in our DFT code (72 atoms): 197 s on 8 vCPUs (AMD EPYC).", "DD-RSH-CAM band edges of the host in our DFT code (6 atoms): 13 s on 16 vCPUs (AMD EPYC).", "DD-RSH-CAM relaxation of the host's own cell in our DFT code (6 atoms): 35 s on 8 vCPUs (AMD EPYC).", "DD-RSH-CAM band edges of the host in our DFT code (6 atoms): 32 s on 8 vCPUs (AMD EPYC).", "DD-RSH-CAM relaxation, with a search for lower states, in our DFT code, 2 runs (73 atoms): 25 to 63 s each on one H200.", "DD-RSH-CAM single point, with a search for lower states, in our DFT code (73 atoms): 11 s on one H200.", "HSE06 single point of a reference in our DFT code (1 atoms): 16 s on 8 vCPUs (AMD EPYC).", "r²SCAN single point, with a search for lower states, in our DFT code, 2 runs (72 to 73 atoms): 30 to 31 s each on 8 vCPUs (AMD EPYC).", "r²SCAN single point of a reference in our DFT code (1 atoms): 4 s on 8 vCPUs (AMD EPYC)."]}